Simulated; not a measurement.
{"formula": "Pb2NiWO6", "space_group": "Fm-3m", "property": "altermagnetism and spin splitting", "method": {"name": "r²SCAN+U (U = 2.4 eV on Ni and 3 eV on W)", "program": "dft", "known_error": "Its classing of a given order agreed with a second analysis for all 137 antiferromagnets in our tests, so it is as sure as the calculated order and structure."}, "notes": ["In the calculated order, spins are opposed in half of the Ni–Ni pairs at 5.62 Å and in all at 7.95 Å. The real crystal's pattern can be another.", "The values leave out spin–orbit coupling.", "The remaining notes are on the crystal's structure and ground state.", "In our tests on oxides of divalent Mn or Ni, the gap in r²SCAN with a U was mostly too narrow, by up to 1.8 eV.", "With spin–orbit coupling a gap in r²SCAN+U is usually too narrow, so it needn't be nearer the real one than the gap without.", "r²SCAN+U can choose the wrong magnetic order, or give one to a crystal that really has none."], "values": {"is_altermagnet": false, "largest_spin_moment_within_a_sphere_μB": 1.72}, "structure": {"cell": {"a": 7.954}, "sites": [["Pb", "8c", 0.25, 0.25, 0.25], ["Ni", "4a", 0, 0, 0], ["W", "4b", 0.5, 0.5, 0.5], ["O", "24e", 0.2587, 0, 0]], "relaxed_in": "r²SCAN+U (U = 2.4 eV on Ni and 3 eV on W)", "starting_structure": "a calculated one from the Materials Cloud three-dimensional crystals database, as copied in the data set Massive Atomic Diversity"}, "ground_state": {"method": "r²SCAN+U", "program": "dft", "energy_above_hull_meV_per_atom": 39, "magnetic_order": "antiferromagnetic"}, "notes_on_the_results": {"notes": ["It isn't an altermagnet, since a translation takes one spin's atoms to the other's, which makes the two spins' bands the same at every k-point. None of the orders that were searched is one."]}}